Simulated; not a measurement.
{"formula": "Eu2ZnGe2OS6", "space_group": "P-42_1m", "property": "the gap and the moments in a hybrid functional", "method": {"name": "a hybrid functional, starting from the crystal as relaxed in r²SCAN", "program": "our DFT code", "settings": {"hybrid": "r2SCAN0"}, "run_in": "r²SCAN0", "as_run": ["Our DFT code calculated the crystal as relaxed in r²SCAN, with no atom moved and in its magnetic order, in r²SCAN0, which has 25% exact exchange at every range, with the rest of exchange and correlation from r²SCAN."], "in_general": "Bands and any moments are made self-consistent in the hybrid from the ground state's magnetic order, with atoms held and without spin–orbit coupling. The less a crystal screens, the more exact exchange it needs. In our tests against 125 nonmagnetic solids' measured gaps, HSE06 was mostly nearer where PBE0 gave under 5 eV, which averaged 0.5 too wide. PBE0 was nearer above. Beyond 6.5 eV both fell short. Our DFT code gives the levels and the moments, and our own scripts find the band edges among them.", "caveats": ["With divalent europium a hybrid's gap can depend on the code. In HSE06, on the same structures of 18 such crystals, VASP's gap was 6 to about 75% narrower than that of our DFT code, with a median of 13%. The difference was mostly about 0.2 eV, so it matters most in narrow gaps. Our DFT code is probably nearer to HSE06's own result, since its all-electron and PAW gaps agreed within 3% in three such crystals, though no independent code has confirmed that."]}, "notes": ["Our DFT code calculated the crystal as relaxed in r²SCAN, with no atom moved and in its magnetic order, in r²SCAN0, which has 25% exact exchange at every range, with the rest of exchange and correlation from r²SCAN."], "structure": {"cell": {"a": 9.369, "c": 6.147}, "sites": [["Eu", "4e", 0.8429, 0.6571, 0.0008], ["Ge", "4e", 0.8726, 0.3726, 0.5791], ["Zn", "2b", 0.5, 0.5, 0.5], ["S", "8f", 0.6742, 0.4371, 0.7492], ["S", "4e", 0.8657, 0.3657, 0.2279], ["O", "2c", 0, 0.5, 0.7006]], "relaxed_in": "r²SCAN", "starting_structure": "a measured one from the Crystallography Open Database"}, "values": {"band_gap_by_r²SCAN0_in_eV": 2.93}, "notes_on_the_results": {"notes": ["Band gap (r²SCAN0): 2.93 eV, indirect, from a point near k = (0.31, 0.31, 0) to Γ. At their nearest, the two edges' k-points lie 0.29 Å⁻¹ apart. Both edges belong to the majority spin. The least direct gap within one spin is 2.97 eV, at Γ. r²SCAN's own gap is 0.15 eV, from Z to Γ, and its least direct gap within one spin is 0.17 eV. Here k is in the reciprocal axes of the conventional cell. With divalent europium this gap depends on the code: VASP's is usually narrower than our DFT code's.", "Moments in r²SCAN0: Eu 6.89 (6.81 before) μB, with a net moment of 14.00 μB per formula unit."]}, "run_times": {"this_calculation": ["Our DFT code, r²SCAN0 single point (24 atoms, 16 k-points, spin-polarised): 1.8 min on 16 vCPUs (AMD EPYC).", "Our DFT code, r²SCAN0 single point with band energies, 2 runs (24 atoms, 16 k-points, spin-polarised): 2.3 min (bands at 2 k-points) and 2.6 min (bands at 3 k-points) on 16 vCPUs (AMD EPYC).", "Together these used 1.8 vCPU-hours."]}}